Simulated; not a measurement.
{"formula": "Ba2VF6", "space_group": "P2_1/c", "property": "band gap", "method": {"name": "HSE06, without phonons or spin–orbit coupling", "program": "dft", "known_error": "In our tests on 44 magnetic insulators of 3d metals, HSE06 missed the measured gap, mostly an edge of absorption, by 0.7 eV on average, and was usually too wide."}, "notes": ["Excitations within a partly filled d shell can absorb light far below this gap.", "The remaining notes are on the crystal's structure and ground state.", "r²SCAN+U can choose the wrong magnetic order, or give one to a crystal that really has none."], "caution": "The crystal's structure or ground state is in some doubt; see the notes after the results.", "structure": {"cell": {"a": 5.43, "b": 7.008, "c": 9.361, "beta": 120.17}, "sites": [["Ba", "4e", 0.2866, 0.0984, 0.7338], ["V", "2a", 0, 0, 0], ["F", "4e", 0.1573, 0.0388, 0.249], ["F", "4e", 0.1889, 0.7289, 0.0596], ["F", "4e", 0.36, 0.1458, 0.0408]], "relaxed_in": "r²SCAN+U (U = 1 eV on V)", "starting_structure": "a calculated one from the Alexandria database"}, "values": {"band_gap_eV": 3.89, "gap_type": "direct", "valence_top_at": "Γ", "conduction_bottom_at": "Γ", "least_direct_gap_eV": 3.89, "sizes_of_the_largest_moments_within_atomic_spheres_μB": {"V": 2.23}}, "ground_state": {"method": "r²SCAN+U", "program": "dft", "energy_above_hull_meV_per_atom": 37, "band_gap_eV": 2.99, "magnetic_order": "ferromagnetic", "kind_of_order_is_decided_in_this_method": false}, "notes_on_the_results": {"notes": ["Both edges belong to the majority spin.", "The remaining notes are on the crystal's structure and ground state.", "The magnetic order is undecided, since the lowest states are too close to rank with confidence.", "The gap depends on the order: in r²SCAN+U and on the same k-points, another state, with opposed spins and no net moment, has a gap that is 0.09 eV wider."]}, "run_times": {"this_property": ["HSE06 single point with band energies (18 atoms, 30 k-points, bands at 6 k-points, spin-polarised): 56 s on 16 vCPUs (AMD EPYC)."]}}